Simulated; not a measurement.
{"formula": "VRh2Ir8", "space_group": "C2/m", "property": "electric field gradients and quadrupole couplings", "method": {"name": "r²SCAN", "program": "dft", "known_error": "These runs use's own PAW data, which differ from the ground state's."}, "notes": ["The gradients are for atoms at rest. Vzz is the tensor's principal value of largest size. A coupling is the size of eQVzz/h, for the isotope's tabulated quadrupole moment Q (Stone, IAEA, INDC(NDS)-0833, 2021). A site's number counts its element's sites in the structure's order.", "Spin–orbit coupling is left out, which can move the gradients at and beside Ir. In our tests it moved some heavy elements' by next to nothing, and Bi's in Bi₂Se₃ by over half."], "caution": "Some of these results are doubtful; see the notes after them.", "structure": {"cell": {"a": 13.788, "b": 3.824, "c": 6.046, "beta": 105.28}, "sites": [["V", "2a", 0, 0, 0], ["Rh", "4i", 0.2746, 0, 0.3641], ["Ir", "4i", 0.0906, 0, 0.4483], ["Ir", "4i", 0.1805, 0, 0.9111], ["Ir", "4i", 0.3668, 0, 0.8219], ["Ir", "4i", 0.4563, 0, 0.268]], "relaxed_in": "r²SCAN", "starting_structure": "a calculated one from the Alexandria database"}, "values": {"sites": {"V": {"Vzz_1e21_V_per_m2": 0.39, "asymmetry": 0.13, "isotope": "51V", "quadrupole_coupling_size_MHz": 0.495, "highest_NQR_line_MHz": 0.106}, "Rh": {"Vzz_1e21_V_per_m2": 0.95, "asymmetry": 0.7}, "Ir1": {"Vzz_1e21_V_per_m2": 2.7, "asymmetry": 0.3, "Vzz_axis": "at 65° to its shortest bond (to V)", "isotope": "191Ir", "quadrupole_coupling_size_MHz": 53.2, "highest_NQR_line_MHz": 27.0}, "Ir2": {"Vzz_1e21_V_per_m2": 3.52, "asymmetry": 0.9, "Vzz_axis": "towards a neighbouring Rh", "isotope": "191Ir", "quadrupole_coupling_size_MHz": 69.4, "highest_NQR_line_MHz": 39.1}, "Ir3": {"Vzz_1e21_V_per_m2": 4.73, "asymmetry": 0.42, "Vzz_axis": "at 33° to its shortest bond (to Ir)", "isotope": "191Ir", "quadrupole_coupling_size_MHz": 93.3, "highest_NQR_line_MHz": 48.0}, "Ir4": {"Vzz_1e21_V_per_m2": -4.03, "asymmetry": 0.83, "Vzz_axis": "at 47° to its shortest bond (to Ir)", "isotope": "191Ir", "quadrupole_coupling_size_MHz": 79.4, "highest_NQR_line_MHz": 44.1}}}, "ground_state": {"method": "r²SCAN", "program": "dft", "energy_above_hull_meV_per_atom": 22, "magnetic_order": "none"}, "notes_on_the_results": {"notes": ["At Ir1, a coarser mesh of k-points changes the gradient by 5%.", "By Löwdin's projections in the DFT code, Ir2's d orbitals hold 7.87 electrons, and dxy + dx²−y² − (dxz + dyz)/2 − dz² is +0.02, with z along the axis of Vzz; Ir3's d orbitals hold 7.85 electrons, and dxy + dx²−y² − (dxz + dyz)/2 − dz² is −0.02, with z along the axis of Vzz; Ir4's d orbitals hold 7.87 electrons, and dxy + dx²−y² − (dxz + dyz)/2 − dz² is +0.04, with z along the axis of Vzz. These counts move charge from anions to cations, so they compare only between sites with like neighbours, and to about 0.03 electron. A positive imbalance makes Vzz more positive, but uneven p orbitals, which aren't counted, often outweigh it.", "The gradient at Ir1, Ir2, Ir3 and Ir4 is less sure than the known error says.", "At V and Rh, a coarser mesh of k-points may change the gradient by up to a quarter, or by 0.04 × 10²¹ V/m² where it is small.", "Where the asymmetry is near 1, Vzz's sign and axis say little."]}, "run_times": {"this_property": ["r²SCAN single point with electric field gradients (11 atoms, 1,344 k-points): 61 s on 16 vCPUs (Intel Xeon).", "r²SCAN single point with electric field gradients on a coarser k-mesh as a check (11 atoms, 600 k-points): 42 s on 4 vCPUs (Intel Xeon).", "r²SCAN single point (11 atoms, 600 k-points): 20 s on 16 vCPUs (AMD EPYC).", "Together these used 24 vCPU-minutes."]}}